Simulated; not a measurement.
{"formula": "MgCu4Au", "space_group": "F-43m", "property": "orbital make-up of the electronic states", "method": {"name": "r²SCAN, with Löwdin's projections of the states", "program": "our DFT code", "known_error": "In our tests on 61 crystals, our DFT code and VASP agreed within 0.05 eV on a centre and 1 point on a share nine times in ten, but another choice of orbitals often changes a share by 10 to 60% of itself, and typically moves a centre by 0.1 eV, or by 0.3 for an early metal's d and 0.7 for a metal's p."}, "notes": ["Our DFT code projects the states on free atoms' orbitals, made orthogonal by Löwdin's method, and our own script averages over energy, so counts and shares are approximate.", "A shell's centre is the mean energy of the middle 80% of its filled states, over all its element's atoms, and its marks are the means around their 10% and 90% points. Its count includes its share of the bonds, so a formally empty shell has one too.", "Energies are from the Fermi level, and states are counted down to −12 eV. A shell may have gaps between its marks, so its centre is a mean and needn't be a level. Weight in a distant band can pull a mark far out, and the centre too.", "Densities of states are of both spins, and are converged to about 5%, except beside narrow peaks and in dips. Those at the Fermi level are averaged over about 0.1 eV, so beside a steep edge they take in its tail.", "These states are calculated without spin–orbit coupling, which would split Au 5d."], "caution": "Some of these results are doubtful; see the notes after them.", "structure": {"cell": {"a": 6.879}, "sites": [["Mg", "4a", 0, 0, 0], ["Cu", "16e", 0.625, 0.625, 0.625], ["Au", "4c", 0.25, 0.25, 0.25]], "relaxed_in": "r²SCAN", "starting_structure": "a calculated one from the Alexandria database"}, "values": {"filled_shells": {"Cu 3d": {"electrons_per_atom": 9.8, "centre_eV": -3.02, "lower_mark_eV": -4.6, "upper_mark_eV": -1.9}, "Au 5d": {"electrons_per_atom": 9.8, "centre_eV": -4.89, "lower_mark_eV": -5.9, "upper_mark_eV": -2.6}}, "states_at_the_fermi_level_per_eV_per_atom": 0.32, "mean_states_per_eV_per_atom_in_ranges_from_the_fermi_level": {"−1.5 to 0 eV": 0.33, "−0.3 to 0 eV": 0.33, "0 to 0.3 eV": 0.3, "0 to 1.5 eV": 0.32}, "shares_at_the_fermi_level_percent": {"Cu 3d": 21, "Au 5d": 4, "the rest": 76}, "states_at_the_fermi_level_per_eV_per_atom_of_its_element": {"Cu 3d": 0.1, "Au 5d": 0.07}}, "ground_state": {"method": "r²SCAN", "program": "our DFT code", "energy_above_hull_meV_per_atom": 65, "magnetic_order": "none"}, "notes_on_the_results": {"notes": ["Within 1.5 eV of the Fermi level the density of states, per eV and atom and averaged over about 0.1 eV, is highest (0.78) at the lower end of that range. Within 1.5 eV of the Fermi level it is lowest (0.17) at the upper end of that range.", "The rest of the states lies in shells that aren't named, such as most elements' outer s, or in no orbital, as between the atoms. At the Fermi level it is so large that the named shells are a poor description. Most metals' empty p shells aren't projected on, so their neighbours' counts and shares take in part of that weight."]}, "run_times": {"this_property": ["Our DFT code, r²SCAN single point with density of states (6 atoms, 9×9×9 k-mesh, 17×17×17 k-mesh for the density of states): 27 s on 4 vCPUs (AMD EPYC)."]}}